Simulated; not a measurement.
{"material": "CuGa₂", "family": "alloyed compounds of solder joints and wire bonds", "design": {"compound": "CuGa2", "pad_additive": "none", "pad_percent": 20, "solder_additive": "none", "solder_percent": 40}, "formula": "CuGa2", "started_from": "a measured structure of the plain compound (Zeitschrift für Metallkunde 63, 52, 1972; Crystallography Open Database 1524302)", "space_group_of_that_start": "P4/mmm", "method": "r²SCAN, at 0 K, with the cell and atoms relaxed and without spin–orbit coupling", "check_against_measurements": {"summary": "For plain compounds the change of volume passed its check against diffraction, where differences between two missed by 1.6 percentage points (root mean square, 106 crystals), or 2.1 for those of Fe and Co (19). So did an additive's effect on it in alloys without Fe or Co, missing by 0.8 in 10 series. The heat was compared with calorimetry on 52 crystals, and on 11 additions, whose effects it missed by 3.7 kJ for each mole of atoms, against a bar of 2.5, and the energy above rivals is unchecked.", "properties": {"change of volume": {"bar": "missed, with an error in an additive's effect of 1.01 percentage points in alloys with Fe or Co, the only ones that missed, against a bar of 1 and 1.7 for predicting no change", "least_change_taken_as_resolved": "2.2 percentage points"}, "heat of reaction": {"bar": "missed, with an error in a change of 11 kJ for each mole of atoms, against a bar of 8 and 27 for predicting no change", "least_change_taken_as_resolved": "11.1 kJ/mol of atoms"}}}, "warnings": "The compound is in the lowest of the ordered structures that were tried, which isn't always the one that is known, and it may form only when hot or under pressure. Most measured compounds of Cu, Ni, Fe and Co give out more heat than is calculated, so a positive heat needn't mean that one doesn't form. The rivals are the elements and a list of binary compounds, calculated in the same way, with no solid solutions or ternary compounds. Phonons aren't tested.", "volume_change_on_forming_from_the_solid_elements_percent": -8.57, "heat_of_formation_kJ_per_mole_of_atoms": -7.56, "energy_above_its_rivals_kJ_per_mole_of_atoms": -2.09, "rivals_lowest_mixture_by_shares_of_the_atoms": {"Ga": 0.519, "Cu9Ga4": 0.481}, "largest_move_of_an_atom_on_relaxing_angstrom": 0.07, "largest_strain_of_the_cells_shape_percent": 0.8, "passes_the_test_of_stability": true, "test_of_stability": "On relaxing, no atom moves by over 0.6 Å and the cell's shape strains by at most 12%. The crystal also lies at most 5 kJ for each mole of atoms above its rivals, or, if the compound without additives already lies above its own rivals, at most 5 kJ more than that.", "volume_cubic_angstrom_per_atom": 15.184, "density_g_per_cm3": 7.4, "structure_before_relaxing": {"cell_angstrom": [[2.83, 0.0, 0.0], [0.0, 2.83, 0.0], [0.0, 0.0, 5.839]], "symbols": ["Cu", "Ga", "Ga"], "fractional_positions": [[0.0, 0.0, 0.0], [0.5, 0.5, 0.295], [0.5, 0.5, 0.705]]}, "structure_after_relaxing": {"cell_angstrom": [[2.8166, -0.0, -0.0], [0.0, 2.8166, -0.0], [-0.0, -0.0, 5.7419]], "symbols": ["Cu", "Ga", "Ga"], "fractional_positions": [[0.0, 0.0, 0.0], [0.5, 0.5, 0.28315], [0.5, 0.5, 0.71685]]}, "unused_percentage": "Where the design's additive is \"none\", nothing is added, and the percentage beside it has no effect.", "run_times": ["r²SCAN relaxation of the cell, 2 runs (3 atoms): 60 to 152 s each on 4 vCPUs (Intel Xeon).", "r²SCAN bands in the DFT code (3 atoms): 9 s on 16 vCPUs (AMD EPYC)."]}